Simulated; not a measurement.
{"formula": "NaPbCl3", "space_group": "Cmcm", "property": "Bader charges", "method": {"name": "r²SCAN+rVV10, with Bader's analysis of the density", "program": "our DFT code", "known_error": "In our tests on over 100 crystals, our DFT code's and VASP's mean charges of an element differed by 0.01 e in the median, and by about 0.3 e at most, in perchlorates, where our DFT code's match a calculation with all the electrons."}, "notes": ["A Bader charge is not an oxidation state: in a salt it's usually smaller, and in an alloy it also counts how the atoms share the space.", "Our own script averages the atoms' charges, and gives any maximum of the density on a bond between two like atoms of a non-metal or metalloid to those atoms.", "The values leave out spin–orbit coupling.", "The remaining notes are on the crystal's structure and ground state.", "Without spin–orbit coupling, the gap in r²SCAN+rVV10 of a halide of Tl or Pb is typically about 10% too narrow.", "With spin–orbit coupling a gap in r²SCAN+rVV10 is usually too narrow, so it needn't be nearer the real one than the gap without."], "values": {"mean_charges_e": {"Na": 0.9, "Pb": 1.32, "Cl": -0.74}, "mean_basin_volumes_Å3": {"Na": 10.1, "Pb": 23.7, "Cl": 33.1}}, "structure": {"cell": {"a": 3.977, "b": 13.067, "c": 10.241}, "sites": [["Na", "4c", 0, 0.2482, 0.25], ["Pb", "4a", 0, 0, 0], ["Cl", "4c", 0, 0.8988, 0.25], ["Cl", "8f", 0, 0.3525, 0.5768]], "relaxed_in": "r²SCAN+rVV10", "starting_structure": "a guess, made by putting other elements into another crystal's structure, and relaxing or resizing it with learned potentials"}, "ground_state": {"method": "r²SCAN+rVV10", "program": "our DFT code", "energy_above_hull_meV_per_atom": 70, "magnetic_order": "none"}, "notes_on_the_results": {"notes": ["The remaining notes are on the crystal's structure and ground state.", "Another structure of this formula, one from OQMD in space group R3c, lies 28 meV per atom below the crystal."]}, "run_times": {"this_property": ["Our DFT code, r²SCAN+rVV10 single point with Bader charges (10 atoms, 180 k-points): 31 s on 4 vCPUs (Intel Xeon)."]}}